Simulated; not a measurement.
{"formula": "CaEuCu2Sb2", "space_group": "P-3m1", "property": "plasma frequency and Fermi velocity", "method": {"name": "r²SCAN", "program": "The DFT code and BoltzTraP2 26.3.1", "known_error": "In our tests on 28 metals, its plasma frequencies missed the measured ones by 13% in the median and were mostly too high, most of all in the magnets Fe and FeSn, at 1.7 and 2.6 times the measured."}, "notes": ["BoltzTraP2 interpolated the bands from 415 irreducible k-points. The sums over the Fermi surface are at 300 K, without spin–orbit coupling. The plasma frequency is Drude's, unscreened. All electrons are taken to have one mean free path λ, which isn't calculated. Correlations that make electrons heavier are left out.", "These are the figures of the magnetic order that is given, and can change much with that order.", "The remaining notes are on the crystal's structure and ground state.", "r²SCAN puts Eu's filled 4f levels too high, which narrows the gap of a compound of divalent Eu or closes it, and its volume can be 5% too small.", "r²SCAN can choose the wrong magnetic order in a metal."], "caution": "The crystal's structure or ground state is in some doubt; see the notes after the results.", "structure": {"cell": {"a": 4.449, "c": 8.402}, "sites": [["Ca", "1a", 0, 0, 0], ["Eu", "1b", 0, 0, 0.5], ["Cu", "2d", "1/3", "2/3", 0.2446], ["Sb", "2d", "1/3", "2/3", 0.7551]], "relaxed_in": "r²SCAN", "starting_structure": "a calculated one from the Open Quantum Materials Database"}, "values": {"plasma_frequency_eV": 1.34, "rms_fermi_velocity_1e5_m_per_s": 3.47, "resistivity_times_mean_free_path_1e-16_ohm_m2": 99.1, "lowest_plasma_frequency_eV": 0.64, "highest_plasma_frequency_eV": 1.58, "resistivity_times_mean_free_path_along_best_axis_1e-16_ohm_m2": 72.1, "resistivity_times_mean_free_path_along_worst_axis_1e-16_ohm_m2": 393, "spin_polarisation_of_current_percent": 74}, "ground_state": {"method": "r²SCAN", "program": "dft", "energy_above_hull_meV_per_atom": 0, "magnetic_order": "ferromagnetic", "kind_of_order_is_decided_in_this_method": false}, "notes_on_the_results": {"notes": ["The plasma frequency is 1.58 eV in the ab plane and 0.64 along c, with a root mean square of 1.34.", "The resistivity times λ is 72.1 × 10⁻¹⁶ Ω m² in the ab plane and 393 along c, with a harmonic mean of 99.1.", "The mean plasma frequency is 1.25 eV for the majority spin and 0.49 eV for the minority spin, which add in squares. In these sums the two spins have 0.13 and 0.01 states per eV and atom, with root-mean-square velocities of 3.33 and 5.17 × 10⁵ m/s. With one relaxation time, the current's spin polarisation is 74%, in favour of the majority spin.", "The remaining notes are on the crystal's structure and ground state.", "The magnetic order is undecided, since the lowest states are too close to rank with confidence.", "Spin–orbit coupling takes the ground state's density of states at the Fermi level from 0.14 to 0.31 per eV per atom."]}, "run_times": {"this_property": ["r²SCAN single point with band energies, 5 runs (6 atoms, 726 k-points, spin-polarised): from 17 s (bands at 69 k-points) to 24 s (bands at 320 k-points) on 16 vCPUs (Intel Xeon), summing to 1.8 min.", "BoltzTraP2, band interpolation and Boltzmann transport, 3 runs (6 atoms): from 9 s (14 bands, 69 irreducible k-points) to 13 s (15 bands, 415 irreducible k-points) on 4 vCPUs (AMD EPYC), summing to 32 s.", "Together these used 31 vCPU-minutes."]}}